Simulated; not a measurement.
{"formula": "BaHgSn", "space_group": "P6_3/mmc", "property": "Seebeck coefficient against doping and temperature", "of": {"carriers": "holes"}, "method": {"name": "Boltzmann equation at a constant relaxation time, on r²SCAN's bands with spin–orbit coupling", "program": "The DFT code and BoltzTraP2 26.3.1", "known_error": "In our tests on six undoped semimetals at 300 K, it had the wrong sign in four, and missed the measured coefficients by 9 to 177 μV/K. In later tests with the DFT code on ScAs and WSi₂, whose bands overlap by over 1 eV, it had the right signs, and missed their small coefficients by up to 7 μV/K. Our only test on a doped crystal whose bands overlap by over 0.1 eV in r²SCAN was Cu₃SbSe₄, which is really a semiconductor, and there it missed measured coefficients by up to 340 μV/K. Our checks add no k-points between the lines that a note describes, so a value can occasionally be off by several times what they show, above all where many bands cross near an edge, as in a supercell."}, "notes": ["Each mass is that of one parabolic band with as many holes and the same conductivity or Seebeck coefficient. Those are of the holes alone, and count the undoped crystal's own among them.", "The values without an axis are for grains of all orientations side by side.", "While one sign of carrier conducts, the coefficient depends on how the relaxation time changes with energy, and not on its length. The second set of values has scattering in proportion to the density of states, which in doped crystals missed measurements by more, nearly always falling short, and sometimes had the wrong sign. Among undoped semimetals it had the measured sign in CoSi, NbP, NbAs, TaAs and ScAs, but on r²SCAN's bands not in Fe₂VAl.", "Doping only moves the Fermi level in the static crystal's bands, which is crude at 10²¹ per cm³. Phonon drag and polarons are left out, and whether the crystal can be so doped or so heated isn't calculated."], "caution": "Some of these results are doubtful; see the notes after them.", "structure": {"cell": {"a": 4.944, "c": 9.69}, "sites": [["Ba", "2a", 0, 0, 0], ["Hg", "2c", "1/3", "2/3", 0.25], ["Sn", "2d", "1/3", "2/3", 0.75]], "relaxed_in": "r²SCAN", "starting_structure": "a measured one from the Crystallography Open Database"}, "values": {"net_doping_per_cm3": [1e+18, 1e+19, 1e+20, 1e+21], "seebeck_coefficient_microvolt_per_K": {"300 K": [1, 2, 10, 20], "600 K": [-19, -17, 1, 43], "900 K": [-36, -34, -14, 65]}, "seebeck_coefficient_with_scattering_by_density_of_states_microvolt_per_K": {"300 K": [58, 56, 26, -33], "600 K": [49, 48, 31, -41], "900 K": [38, 37, 27, -40]}, "seebeck_coefficient_by_axis_microvolt_per_K": {"a": {"300 K": [2, 3, 10, 17], "600 K": [-16, -14, 3, 38], "900 K": [-32, -30, -11, 56]}, "c": {"300 K": [-19, -15, 20, 57], "600 K": [-52, -48, -13, 109], "900 K": [-82, -79, -48, 156]}}, "conductivity_over_relaxation_time_1e18_per_ohm_m_s": {"300 K": [19, 19, 20, 43], "600 K": [21, 21, 21, 41], "900 K": [25, 25, 24, 40]}, "conductivity_over_relaxation_time_by_axis_1e18_per_ohm_m_s": {"a": {"300 K": [26, 26, 28, 59], "600 K": [30, 30, 30, 57], "900 K": [34, 34, 34, 54]}, "c": {"300 K": [3.6, 3.6, 3.8, 10], "600 K": [4.8, 4.8, 4.6, 10], "900 K": [6.2, 6.1, 5.8, 11]}}, "undoped_seebeck_coefficient_microvolt_per_K": {"300 K": 0, "600 K": -19, "900 K": -36}, "undoped_seebeck_coefficient_with_scattering_by_density_of_states_microvolt_per_K": {"300 K": 58, "600 K": 50, "900 K": 38}, "undoped_seebeck_coefficient_by_axis_microvolt_per_K": {"a": {"300 K": 2, "600 K": -17, "900 K": -32}, "c": {"300 K": -20, "600 K": -52, "900 K": -83}}, "undoped_conductivity_over_relaxation_time_1e18_per_ohm_m_s": {"300 K": 19, "600 K": 21, "900 K": 25}, "undoped_conductivity_over_relaxation_time_by_axis_1e18_per_ohm_m_s": {"a": {"300 K": 26, "600 K": 30, "900 K": 34}, "c": {"300 K": 3.6, "600 K": 4.8, "900 K": 6.2}}, "undoped_carriers_of_each_sign_per_cm3": {"300 K": 5.8e+19, "600 K": 9.6e+19, "900 K": 1.5e+20}, "fermi_level_below_the_valence_band_top_eV": {"300 K": [0.07, 0.07, 0.12, 0.52], "600 K": [0.09, 0.1, 0.14, 0.49], "900 K": [0.12, 0.12, 0.16, 0.45]}, "conductivity_mass_in_electron_masses": {"300 K": [0.14, 0.14, 0.18, 0.66], "600 K": [0.2, 0.2, 0.24, 0.68], "900 K": [0.28, 0.28, 0.31, 0.72]}, "seebeck_mass_in_electron_masses": {"300 K": [0.36, 0.35, 0.26, 0.67], "600 K": [0.31, 0.31, 0.28, 0.73], "900 K": [0.32, 0.32, 0.32, 0.78]}, "highest_power_factor_over_relaxation_time_1e10_W_per_m_K2_s": {"300 K": 1.8, "600 K": 7.7, "900 K": 17}, "doping_at_that_power_factor_per_cm3": {"300 K": 1e+21, "600 K": 1e+21, "900 K": 1e+21}, "seebeck_coefficient_at_that_power_factor_microvolt_per_K": {"300 K": 20, "600 K": 43, "900 K": 65}, "overlap_of_these_bands_eV": 0.22}, "ground_state": {"method": "r²SCAN", "program": "dft", "energy_above_hull_meV_per_atom": 0, "magnetic_order": "none"}, "notes_on_the_results": {"notes": ["The undoped crystal's own electrons and holes change the coefficient by 10 μV/K or more up to 10²⁰ per cm³ at 300 K, up to 10²⁰ at 600 K and up to 10²⁰ at 900 K, and the second set's often at heavier doping and lower temperature too. Those values, of which some even have their sign reversed, hang on the overlap, and on giving electrons and holes the same relaxation time. r²SCAN can close a real gap.", "The bands have an overlap of 0.22 eV, against an overlap of 0.28 eV without spin–orbit coupling. A narrow gap or an overlap can change much with the method, and these results with it.", "Within 0.3 eV of their top, the valence bands have maxima at a point near k = (0.04, 0.04, 0) (one valley). Here k is in the reciprocal axes of the conventional cell. Valleys with a barrier of under 15 meV between them count as one. Where two bands cross, the interpolation can make the crossing look like a valley.", "The sums count the calculated bands' states within 1.2 eV of the band edges, with BoltzTraP2's limit on the Fermi function's argument (fd._FD_XMAX) set to 60. For the second set, our script finds the mean squared velocity at each energy in bins of 0.005 meV, on up to eight randomly shifted k-meshes.", "BoltzTraP2 interpolated the bands from 627 k-points that symmetry leaves distinct, and misses further points near the edges by about 3 meV. The crystal's lattice planes lie up to 9.7 Å apart, so each k-point near a band edge was put on a line of 16 across the zone, at right angles to those planes. As a check, the sums were repeated with lines of half as many, and with a Fourier series that is smoother from one line to the next, and on a coarser mesh of the interpolated bands, each time with other random shifts. That changes the given tables of Seebeck coefficients and conductivities by 4% or less, with a coefficient's size taken as at least 86 μV/K and at most 500.", "If the real crystal has a gap, even HSE06 may leave it too narrow or closed, since the structure was relaxed without one, which can move the bonds that set it.", "The undoped values hang on the overlap, and the coefficient above all on the assumption that electrons and holes have the same relaxation time. At 600 and 900 K the two sets disagree even in its sign, so the bands alone don't settle it.", "The highest power factor is sought among the dopings of 10¹⁷ to 10²¹ per cm³ that give the coefficient the carriers' own sign, and leave the Fermi level within 0.5 eV of the overlap. At 600 and 900 K it is still rising at one of those limits. At 300, 600 and 900 K its coefficient is under 100 μV/K in size, so the carriers' own conduction of heat would leave a poor thermoelectric."]}, "run_times": {"this_property": ["r²SCAN+SOC single point with band energies, 4 runs (6 atoms, 405 k-points): from 13 s (bands at 30 k-points) to 28 s (bands at 136 k-points) on 16 vCPUs (AMD EPYC), summing to 88 s.", "r²SCAN+SOC single point with band energies, 2 runs (6 atoms, 405 k-points): 2.9 min (bands at 133 k-points) and 4.8 min (bands at 132 k-points) on 4 vCPUs (Intel Xeon).", "BoltzTraP2, band interpolation and Boltzmann transport, 4 runs (6 atoms, 9 bands): from 21 s to 40 s (both of those: 627 irreducible k-points) on 4 vCPUs (AMD EPYC), summing to 2.2 min.", "BoltzTraP2, band interpolation and search for valleys (6 atoms, 9 bands, 368 irreducible k-points): 13 s on 4 vCPUs (AMD EPYC).", "Together these used 64 vCPU-minutes."]}}